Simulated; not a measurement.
{"formula": "Cs4RuO4", "space_group": "C2/m", "property": "refractive index and optical absorption", "method": {"name": "r²SCAN+rVV10 by independent particles, moved to HSE06's gap, without excitons, local fields, phonons or spin–orbit coupling", "program": "dft", "known_error": "We have no test on magnets, and in our tests on 54 other crystals with direct gaps over 1.2 eV, it missed the refractive index measured below the gap by 3% on average."}, "notes": ["The onsets share the error of HSE06's gap. In our one test on a magnet of a 4d or 5d metal HSE06's gap was about 2 eV wider than the measured one, and in 44 magnetic insulators of 3d metals it missed by 0.7 eV on average.", "The remaining notes are on the crystal's structure and ground state.", "Without a U, the gap in r²SCAN+rVV10 of a compound with moments on an open d shell can be several times too narrow.", "r²SCAN+rVV10 can choose the wrong magnetic order, or give one to a crystal that really has none."], "caution": "Some of these results are doubtful; see the notes after them.", "values": {"refractive_index_at_long_wavelengths": 2.01, "electronic_permittivity": 4.06, "refractive_index_at_589_nm": 2.3, "refractive_index_at_589_nm_by_polarisation": {"at 39° from a": 2.02, "at 22° from b": 2.34, "at 49° from c": 2.51}, "birefringence_at_long_wavelengths": 0.239, "birefringence_at_589_nm": 0.489, "abbe_number": null, "onset_of_direct_absorption_at_1_per_μm_eV": 2.1, "onset_above_band_gap_eV": 0.09, "onset_of_direct_absorption_at_10_per_μm_eV": 2.81, "direct_absorption_at_589_nm_per_μm": 1.2, "efficiency_of_an_ideal_solar_cell_0.5_μm_thick_by_direct_absorption_percent": 8.2}, "structure": {"cell": {"a": 10.26, "b": 6.649, "c": 6.573, "beta": 107.57}, "sites": [["Cs", "4i", 0.1888, 0, 0.5883], ["Cs", "4i", 0.3819, 0, 0.1579], ["Ru", "2a", 0, 0, 0], ["O", "8j", 0.1022, 0.2012, 0.184]], "relaxed_in": "r²SCAN+rVV10", "starting_structure": "a calculated one, made by putting other elements into a structure from the Materials Project or the Crystallography Open Database and relaxing it with the learned potential PET-OMat"}, "ground_state": {"method": "r²SCAN+rVV10", "program": "dft", "energy_above_hull_meV_per_atom": 0, "magnetic_order": "antiferromagnetic", "kind_of_order_is_decided_in_this_method": false}, "notes_on_the_results": {"notes": ["Every transition is moved up by 1.31 eV, which makes the least direct gap 2.10 eV, as in HSE06. The band gap in HSE06 is 2.01 eV, and without phonons nothing is absorbed between the two.", "The transition across r²SCAN+rVV10's least direct gap is forbidden or nearly so: its Kane energy 2|p|²/m is under 0.01 eV. The first transition at that point whose mean Kane energy is 1 eV or more lies 2.56 eV higher.", "Some polarisation reaches 1 per μm at 2.10 eV, but from 2.25 to 2.74 eV none does, and only at 2.78 eV do they all. The first polarisation lies at 34° from a and the last at 45° from b, 42° apart. In between, the strongest absorption falls back to 0.00 per μm, at 2.40 eV.", "Up to 9 eV, the mean ε₂, smoothed by 0.1 eV, has peaks of 0.77 at 2.8 eV, 3.4 at 3.8 eV, 4.9 at 4.6 eV and 4.1 at 5.3 eV.", "Light of 589 nm lies above the direct gap, so the index there is the real part of a complex one, which we haven't tested and which can change fast with the wavelength. The mean index rises by 0.0618 from 656 to 486 nm, for an Abbe number of 21.2, which doesn't count, since the crystal absorbs at or near those wavelengths.", "Sunlight (AM1.5G) offers 14.3 mA/cm² above the band gap of 2.01 eV, of which a film 500 nm thick on a mirror, with no reflection at its front, absorbs 5.3 by direct transitions. With only the radiative loss of a perfect absorber with that gap, a film's efficiency would be 8.2%. That is as uncertain as the absorption near the edge.", "The shift exceeds the gap that it corrects, so the strength of the absorption near the edge is uncertain. Where that absorption is strong, the index is uncertain too, even at long wavelengths. In a magnet one shift for all transitions is crude, and those within an ion's own shell, which colour many such crystals, are missing.", "A weaker band lies below the main absorption, and the onset at 1 per μm may be either's.", "The remaining notes are on the crystal's structure and ground state.", "The magnetic order is undecided, since the lowest states are too close to rank with confidence.", "The gap depends on the order: in r²SCAN+rVV10 and on the same k-points, another state, with a net moment of 2.0 μB per formula unit, has a gap that is 0.12 eV narrower.", "The ground state leaves out spin–orbit coupling, which is strong on Ru, and can change or remove the moments, and with them the order and any gap."]}, "run_times": {"this_property": ["HSE06 single point with band energies (18 atoms, 18 k-points, bands at 8 k-points, spin-polarised): 39 s on 16 vCPUs (Intel Xeon).", "r²SCAN+rVV10 single point with independent-particle optics (18 atoms, 90 k-points, 165 bands, k·p interpolation between the k-points, spin-polarised): 54 s on 16 vCPUs (AMD EPYC).", "r²SCAN+rVV10 single point with independent-particle optics (18 atoms, 90 k-points, 1 k-point for the optics, 37 empty bands, spin-polarised): 34 s on 16 vCPUs (AMD EPYC).", "Together these used 34 vCPU-minutes."]}}